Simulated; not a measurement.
{"formula": "SbO2", "space_group": "Pnna", "property": "point defect", "of": {"defect": "Sb vacancy", "site": ["Sb", "4c", 0.25, 0, 0.2117]}, "method": {"name": "r²SCAN supercell at one k-point, searched from several starting structures in PBEsol, corrected for its size, and set against HSE06's band edges", "program": "VASP 6.6.1, with our DFT code for the band edges and the permittivity, and pydefect 0.10.1 for the correction"}, "notes": ["Charges from +3 to −3 were calculated, in a supercell of 96 atoms whose images lie 11.0 Å apart. There, at one mean-value k-point, away from Γ, VASP relaxed 22 defect structures with PBEsol, and then, with r²SCAN, the best at each charge that the defect held. A relaxation stops, often at its first step in the second functional, once it is predicted to gain under 4 meV more in the first or 8 meV in the second, and that gain is counted. One that runs out of steps may have up to 50 meV left. The size correction (after Kumagai and Oba) uses a static permittivity taken as 12 to 48 by axis. In our DFT code's perturbation theory with r²SCAN a polar vibration is imaginary, at 66i cm⁻¹, so the crystal has no static permittivity of its own, and that vibration is taken as real and very soft. Of two sites it is on the one that is lowest at a charge of +1, by 2.21 eV in PBEsol. Its other charges were started only there, and on another site its levels may differ.", "Only the nearest neighbours are listed, so longer bonds may be left out.", "The remaining notes are on the crystal's structure and ground state.", "The gap in r²SCAN is typically 20 to 30% too narrow, by our tests."], "caution": "Some of these results are doubtful; see the notes after them.", "structure": {"cell": {"a": 5.505, "b": 11.863, "c": 4.84}, "sites": [["Sb", "4c", 0.25, 0, 0.2117], ["Sb", "4d", 0.6162, 0.25, 0.25], ["O", "8e", 0.0803, 0.0952, 0.9197], ["O", "8e", 0.139, 0.6906, 0.0029]], "relaxed_in": "r²SCAN", "starting_structure": "a calculated one from the Materials Project"}, "values": {"stable_charges": null, "transition_levels": null, "formation_energy_with_fermi_level_at_valence_band_top_eV": null, "formation_energy_with_fermi_level_in_mid_gap_eV": null}, "ground_state": {"method": "r²SCAN", "program": "our DFT code", "energy_above_hull_meV_per_atom": 5, "magnetic_order": "none"}, "notes_on_the_results": {"notes": ["By its imaginary polar vibration the perfect crystal would distort at 0 K, and these numbers are for the undistorted form.", "The band edges are HSE06's, by our DFT code, 3.3 eV apart. Aligned by the mean electrostatic potential, HSE06's valence-band top lies 0.47 eV below r²SCAN's, and its conduction-band bottom 0.29 eV above r²SCAN's, whose gap is 2.55 eV with the supercell's settings. These values leave out spin–orbit coupling, which hardly changes the ground state's gap. Unless it is said below, a deep level stays put while those edges move, so its depth changes by that edge's shift.", "The defect's levels aren't settled, since the perfect crystal itself gains by the distortion that the defect sets off.", "What follows is what came out all the same, and none of it is settled. Started from the distortion around one of the defect's states, the perfect supercell falls by 0.29 eV in PBEsol, and each state's energy may hold a gain of that kind. As the Fermi level rises through the gap, the defect's charge goes from +1 to −2, then −3. (+1/−2) isn't settled: at a charge of 0, a further hole may well be held like the one before it, but this method can't show by how much. The charge of +1 may not be stable at all, since the state at a charge of −1 may lie lower. (−2/−3) lies 1.30 eV above the valence-band top and 2.00 eV below the conduction-band bottom: its hole traps itself on and around one Sb (one with 4 O neighbours). That comes from the closed shell's own orbital, counted from the band edge, which avoids the self-interaction that spreads such a carrier. This level moves with that edge, so HSE06's shift is no part of its depth. In our tests a carrier that spreads this far over its neighbours came out 0.2 to 0.3 eV too deep in a cell of the usual size.", "At a charge of +1, one O atom nearby moves 1.8 Å, into the empty site, and then has 2 O at 1.44 to 1.49 Å. At a charge of −3, its 4 nearest O (at first 2.04 to 2.23 Å away) move by up to 0.2 Å outwards and 0.1 Å inwards. At a charge of −2 the defect has the trapped hole. 33% of its orbital is on one Sb, with 42% in all on three O nearby. The Sb's 4 bonds to O, of 1.93 to 2.53 Å, shorten by between 0.01 and 0.25 Å. The Sb moves 0.19 Å relative to those neighbours.", "Formation energy, not settled: 1.84 eV with the Fermi level in mid-gap (4.77 eV at the valence-band top and −3.11 eV at the conduction-band bottom), under the conditions of growth that favour the defect most, with a chemical potential, counted from the element at 0 K, of −2.28 eV for Sb, in equilibrium with O₂ gas at 1000 K and 1 bar. Under the conditions that favour it least, it costs 1.66 eV more. Where the energy is below zero, the defect would form until it had moved the Fermi level.", "At a charge of −2 the defect can capture an electron from the conduction-band bottom, which frees 2.00 eV. Its luminescence isn't settled, since its levels aren't, so these numbers are only for information. The atoms then move, by 3.0 amu^½ Å in mass-weighted distance, and give 0.83 eV to phonons, so the emission peaks at 1.17 eV. Of that relaxation, 0.29 eV is the correction for the cell's size, mostly for the ions' polarisation beyond it. The motion and its forces are only those within the cell. By the forces that set off that motion, the phonons' mean energy is 63 meV, and so the Huang–Rhys factor is 13. That makes the band 0.54 eV wide at half its height in the cold, and 0.59 eV at 300 K. The two states' parabolas cross 0.41 eV up, which is the classical barrier to capture without light. Any error in HSE06's gap passes into these energies.", "These further numbers aren't settled. A state at a charge of −1 isn't counted, since this method can't put a further, loosely held hole on the same footing as the trapped first one. A state at a charge of 0 isn't counted, since a carrier might trap itself more deeply. If they are counted, then by r²SCAN's own states, at +1, 0, −1, −2 and −3, without the trapped one, (−1/−2) lies 0.55 eV inside the valence band, (0/−1) lies 0.51 eV inside the valence band and (+1/−2) lies 0.32 eV above the valence-band top. A carrier in a wide orbital is counted from its band edge there, and moves with it from r²SCAN to HSE06. The energy of so spread a hole depends on the cell. At its one k-point, the perfect crystal's highest filled level lies 0.02 eV below the valence-band top.", "The remaining notes are on the crystal's structure and ground state.", "The crystal lies 5 meV per atom above another structure of this formula, a measured one (COD 9005378) in space group C2/c."], "on_the_method": {"known_error": "This sort of defect wasn't checked systematically, but donors' levels deeper than 0.1 eV were 0.4 eV from measured ones on average, and anion vacancies' 0.6 eV; formation energies were 0.5 eV off for Schottky and Frenkel pairs, nearly all in halides, and a like calculation of neutral oxygen vacancies was 0.8 eV off."}}, "run_times": {"this_property": ["Our DFT code, r²SCAN single point (24 atoms, 32 k-points): 13 s on 4 vCPUs (AMD EPYC).", "Our DFT code, HSE06 single point with band energies (24 atoms, 32 k-points, bands at 1 k-point): 1.9 min on 16 vCPUs (AMD EPYC).", "Our DFT code, r²SCAN single point with band energies (24 atoms, 64 k-points, bands at 4 k-points): 19 s on 4 vCPUs (AMD EPYC).", "Our DFT code, r²SCAN DFPT Γ-point phonons, permittivity and Born charges with their ground state (24 atoms, 48 k-points, further k-points of its own for the field's response): 76 s on 16 vCPUs (AMD EPYC).", "pydefect, finite-size charge corrections, 34 runs: 2 to 11 s each on 4 vCPUs (AMD EPYC), summing to 1.9 min.", "Its runs, timed or not, include those on the perfect crystal, and any on an element, but not those behind its hull of competing phases."]}}